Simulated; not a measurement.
{"material": "amorphous SiO₂/largely crystalline HfO₂ with an oxide layer of 75% B and 25% Hg", "family": "dipole layers between amorphous silica and largely crystalline hafnia", "design": {"dopant": "Hg", "codopant": "B", "share": 75}, "added_cations_1e14_per_cm2": {"B": 5.44, "Hg": 1.81}, "method": "Learned potentials made this structure. NEP89 quenched the two films, and PET-MAD relaxed them, and then, with every mass set to 25 u, melted the middle of the stack at 5000 K, held it at 3200 K for 4.5 ps, cooled it to 1400 K in 9 ps and then to 100 K, and relaxed it. r²SCAN at 500 eV (PAW, Γ point, dipole correction) then relaxed it for up to 12 steps, towards 0.12 eV/Å. Atoms tagged 0 stayed where the potentials put them, and those tagged 2 moved as one body. The undoped stacks' and crystalline oxides' values were calculated beforehand in the DFT code, with the same PAW files. A threshold shift is the vacuum step of a blank, which is the same stack with a layer of HfO₂, less this stack's.", "check_against_measurements": "This method missed its check: for six elements, differences between mean shifts were 0.32 V off, where 0.25 was allowed and predicting no change gives 0.44. That supports a large change's direction, and not its size. The other quantities are unchecked. No measured shift was compared for B. No measured shift was compared for Hg.", "limits": "There is no silicon channel, gate metal or fixed charge, and the layer was put at the interface by hand. The potentials have no explicit long-range electrostatics. PET-MAD's energies favour large dipoles more than r²SCAN's do, so it probably exaggerates differences between layers. The slab's free faces can set its gap. The melt's height is fixed by an assumed volume for each oxide, which the added thickness mostly repeats.", "note": "This is one small glass. Its step scatters from glass to glass by 0.6 to 1.2 V, depending on the layer, so only the mean of many is a prediction. A state's shares are as the DFT code divides it among the atoms, and another division would give other shares.", "zero_of_the_shifts": "The blank only adds HfO₂ to HfO₂, which should shift nothing, yet its vacuum step lies 0.26 ± 0.05 V from that of the stack with no layer, for an unknown cause. So the zero of these shifts is unsure by about that much, and those from the blank were mostly more negative than the measured ones.", "threshold_shift_of_all_cells_V": {"mean": -0.563, "standard_error": 0.1, "cells": 96, "mean_from_the_stack_with_no_layer": -0.303}, "r2SCAN": {"vacuum_step_hafnia_less_silica_eV": -0.685, "slab_gap_eV": 2.739, "highest_filled_state_shares": {"Si": 0.0, "O": 0.95, "Hf": 0.05, "B": 0.0, "Hg": 0.0}, "lowest_empty_state_shares": {"Si": 0.01, "O": 0.48, "Hf": 0.09, "B": 0.02, "Hg": 0.4}, "threshold_shift_V": -0.711, "largest_force_left_eV_per_angstrom": 0.134, "dopants": {"B": {"effective_coordination_number": 2.97, "oxygen_bond_angstrom": 1.373, "share_of_its_oxygens_on_Si": 0.31, "share_of_its_oxygens_on_Hf": 0.5}, "Hg": {"effective_coordination_number": 2.0, "oxygen_bond_angstrom": 1.996, "share_of_its_oxygens_on_Si": 0.0, "share_of_its_oxygens_on_Hf": 0.75}}, "Si_O_Si_bridges": 43, "oxygens_on_one_Si": 10, "O_O_bonds": 0}, "structure_from_the_learned_potentials": {"cell_angstrom": [10.5, 10.5, 29.0], "elements": "Si O O Si O O O O O O O O O O Si O O O O Si O Si O Si O O O Si O O Si O Si Si O O O O O Si O O Si Si Si Si Si O O O O O O Si Si O O O Si Si Si Si O O O O O O Si Si O O O O Hf O O Hf Hf O O Hf O O O O O Hf Hf O O Hf Hf O O Hf O O O O O Hf O O O Hf Hf Hf O O Hf O O O Hf O O O O O O O O Hf O Hf Hf Hf Hf O O O O O O O O Hf Hf Hf Hf O O O B O B O B O O O O Hg O O O O B B O B Hg", "tags": "1001111100110100100000001010110110011001000101000001100100111100111110012212212222211111122211212111212122211212122211221122112121112212122211111111111111111111111", "positions_angstrom": [[5.969, 5.505, 10.023], [6.033, 1.217, 6.499], [3.886, 8.082, 8.815], [4.194, 4.699, 12.443], [1.335, 1.337, 12.133], [0.735, 6.958, 12.434], [10.234, 0.61, 9.947], [4.701, 5.392, 11.05], [4.447, 2.524, 8.225], [1.002, 2.716, 5.462], [3.475, 3.214, 12.352], [7.415, 1.839, 11.007], [8.086, 0.843, 8.185], [1.411, 7.74, 9.917], [3.244, 1.565, 8.755], [6.092, 9.52, 8.031], [3.009, 5.688, 12.956], [9.304, 9.105, 8.234], [6.905, 5.936, 6.227], [1.547, 9.244, 6.066], [5.449, 5.414, 8.478], [9.769, 4.477, 8.695], [0.288, 3.91, 7.594], [2.596, 6.413, 6.189], [6.549, 10.467, 12.581], [10.462, 9.365, 5.787], [8.022, 9.896, 10.429], [6.982, 0.121, 7.201], [5.352, 4.66, 13.574], [7.03, 6.741, 10.232], [2.14, 1.703, 6.077], [0.763, 4.393, 12.282], [4.582, 8.457, 14.966], [4.805, 9.402, 9.002], [7.857, 9.764, 6.133], [8.837, 3.222, 9.148], [4.656, 8.914, 13.382], [8.753, 5.523, 8.004], [1.642, 5.239, 5.591], [2.894, 1.805, 11.801], [5.622, 3.816, 6.326], [9.032, 7.354, 6.17], [8.516, 5.862, 6.44], [7.791, 0.428, 11.677], [4.952, 2.414, 6.675], [0.124, 0.402, 11.553], [9.152, 8.893, 6.598], [4.192, 6.049, 6.169], [2.104, 0.169, 5.525], [2.278, 7.878, 5.484], [9.487, 4.816, 5.579], [2.813, 1.983, 10.208], [0.492, 9.343, 11.712], [5.515, 5.344, 6.842], [2.284, 7.912, 8.566], [5.106, 9.46, 10.629], [2.138, 6.531, 7.744], [2.01, 1.713, 7.713], [8.963, 10.384, 9.182], [0.345, 7.838, 11.126], [1.406, 5.636, 13.091], [8.025, 3.235, 10.538], [3.814, 0.082, 8.593], [1.738, 9.137, 7.669], [0.048, 4.909, 10.069], [9.241, 0.611, 12.421], [6.758, 4.166, 10.396], [3.92, 0.641, 12.249], [5.036, 9.952, 12.198], [0.465, 4.179, 6.004], [3.65, 2.209, 5.727], [5.646, 7.211, 15.204], [7.249, 10.067, 23.472], [2.001, 3.056, 23.489], [7.566, 8.254, 19.338], [2.001, 10.06, 23.477], [4.444, 6.553, 23.538], [1.614, 8.392, 19.245], [5.874, 3.056, 21.998], [9.688, 3.06, 23.535], [7.248, 3.063, 23.465], [0.628, 10.061, 22.005], [9.69, 6.563, 23.529], [3.988, 1.635, 18.714], [7.967, 5.404, 15.344], [8.719, 9.814, 19.857], [6.397, 3.165, 19.759], [7.671, 0.856, 19.483], [7.568, 5.227, 19.5], [2.001, 6.563, 23.488], [4.445, 3.05, 23.533], [0.63, 3.062, 22.014], [2.315, 6.277, 16.124], [9.096, 4.368, 18.479], [10.014, 4.81, 21.72], [4.948, 10.053, 17.991], [2.037, 8.308, 21.525], [0.88, 10.138, 19.91], [6.107, 2.912, 16.161], [4.044, 5.343, 16.328], [7.285, 8.31, 21.52], [9.349, 5.675, 16.727], [10.012, 8.312, 21.714], [0.926, 6.564, 19.918], [2.04, 4.813, 21.532], [8.543, 8.311, 23.102], [3.293, 1.303, 23.11], [2.109, 1.132, 19.254], [8.563, 6.699, 20.204], [7.287, 4.818, 21.516], [4.765, 6.37, 18.215], [4.444, 10.053, 23.536], [6.062, 10.082, 19.828], [9.69, 10.061, 23.528], [8.54, 1.311, 23.099], [7.284, 1.311, 21.514], [6.27, 1.332, 17.784], [2.823, 6.958, 18.14], [10.013, 1.314, 21.715], [4.757, 1.304, 21.714], [3.193, 9.646, 18.88], [9.332, 7.415, 10.68], [4.762, 4.807, 21.723], [3.293, 8.303, 23.111], [0.933, 5.266, 17.382], [5.99, 5.242, 15.34], [8.54, 4.81, 23.102], [5.189, 3.156, 18.207], [5.875, 10.056, 22.003], [1.756, 0.898, 17.32], [4.828, 9.697, 16.012], [8.188, 6.796, 17.834], [2.037, 1.315, 21.526], [4.761, 8.304, 21.72], [3.765, 4.541, 18.926], [7.25, 6.562, 23.481], [8.942, 1.998, 18.413], [0.631, 6.561, 22.011], [5.88, 6.557, 22.008], [3.296, 4.804, 23.116], [1.794, 4.886, 19.237], [9.397, 3.381, 16.455], [3.08, 7.872, 15.287], [5.6, 8.158, 18.146], [9.126, 3.173, 17.807], [1.199, 3.013, 19.647], [6.726, 1.742, 16.495], [9.111, 3.774, 11.638], [10.088, 8.66, 16.58], [7.694, 0.952, 15.924], [6.205, 5.0, 17.697], [9.948, 7.527, 15.755], [9.413, 9.807, 16.167], [0.441, 2.018, 16.433], [1.091, 5.556, 14.675], [0.403, 8.503, 17.63], [5.925, 6.447, 19.897], [7.634, 7.371, 12.4], [8.022, 7.193, 11.109], [10.304, 4.359, 11.318], [7.555, 9.772, 17.65], [8.195, 10.317, 16.597], [8.839, 7.56, 13.974]]}, "structure_after_r2SCAN": {"cell_angstrom": [10.5, 10.5, 29.0], "elements": "Si O O Si O O O O O O O O O O Si O O O O Si O Si O Si O O O Si O O Si O Si Si O O O O O Si O O Si Si Si Si Si O O O O O O Si Si O O O Si Si Si Si O O O O O O Si Si O O O O Hf O O Hf Hf O O Hf O O O O O Hf Hf O O Hf Hf O O Hf O O O O O Hf O O O Hf Hf Hf O O Hf O O O Hf O O O O O O O O Hf O Hf Hf Hf Hf O O O O O O O O Hf Hf Hf Hf O O O B O B O B O O O O Hg O O O O B B O B Hg", "tags": "1001111100110100100000001010110110011001000101000001100100111100111110012212212222211111122211212111212122211212122211221122112121112212122211111111111111111111111", "positions_angstrom": [[5.873, 5.557, 10.028], [6.033, 1.217, 6.499], [3.886, 8.082, 8.815], [4.101, 4.719, 12.358], [1.344, 1.281, 12.124], [0.648, 6.89, 12.268], [10.254, 0.617, 9.915], [4.508, 5.426, 10.934], [4.447, 2.524, 8.225], [1.002, 2.716, 5.462], [3.446, 3.205, 12.33], [7.339, 1.885, 10.949], [8.086, 0.843, 8.185], [1.356, 7.772, 9.875], [3.244, 1.565, 8.755], [6.092, 9.52, 8.031], [2.9, 5.622, 13.033], [9.304, 9.105, 8.234], [6.905, 5.936, 6.227], [1.547, 9.244, 6.066], [5.449, 5.414, 8.478], [9.769, 4.477, 8.695], [0.288, 3.91, 7.594], [2.596, 6.413, 6.189], [6.552, 10.536, 12.564], [10.462, 9.365, 5.787], [8.029, 9.945, 10.42], [6.982, 0.121, 7.201], [5.384, 4.786, 13.31], [6.891, 6.829, 10.173], [2.14, 1.703, 6.077], [0.736, 4.305, 12.257], [4.525, 8.512, 14.809], [4.805, 9.402, 9.002], [7.857, 9.764, 6.133], [8.77, 3.265, 9.141], [4.764, 8.797, 13.213], [8.753, 5.523, 8.004], [1.642, 5.239, 5.591], [2.892, 1.777, 11.795], [5.622, 3.816, 6.326], [9.032, 7.354, 6.17], [8.516, 5.862, 6.44], [7.775, 0.503, 11.642], [4.952, 2.414, 6.675], [0.102, 0.403, 11.53], [9.152, 8.893, 6.598], [4.192, 6.049, 6.169], [2.104, 0.169, 5.525], [2.278, 7.878, 5.484], [9.487, 4.816, 5.579], [2.801, 1.966, 10.206], [0.364, 9.319, 11.69], [5.515, 5.344, 6.842], [2.284, 7.912, 8.566], [5.152, 9.49, 10.593], [2.138, 6.531, 7.744], [2.01, 1.713, 7.713], [8.973, 10.396, 9.168], [0.24, 7.839, 11.036], [1.275, 5.618, 13.015], [7.951, 3.295, 10.528], [3.814, 0.082, 8.593], [1.738, 9.137, 7.669], [0.038, 4.885, 10.07], [9.226, 0.706, 12.368], [6.71, 4.272, 10.488], [3.927, 0.621, 12.242], [5.076, 9.962, 12.15], [0.465, 4.179, 6.004], [3.65, 2.209, 5.727], [5.497, 7.266, 15.38], [7.381, 10.377, 22.991], [2.133, 3.366, 23.008], [7.746, 8.553, 18.859], [2.134, 10.37, 22.996], [4.577, 6.863, 23.057], [1.772, 8.684, 18.757], [6.006, 3.366, 21.517], [9.821, 3.37, 23.054], [7.381, 3.373, 22.984], [0.761, 10.371, 21.524], [9.822, 6.873, 23.048], [4.104, 1.94, 18.289], [8.082, 5.665, 14.889], [8.846, 10.148, 19.393], [6.515, 3.45, 19.278], [7.799, 1.186, 19.012], [7.729, 5.533, 19.022], [2.133, 6.873, 23.007], [4.577, 3.361, 23.052], [0.763, 3.372, 21.533], [2.483, 6.242, 15.765], [9.152, 4.611, 17.908], [10.146, 5.12, 21.239], [5.051, 10.392, 17.606], [2.169, 8.618, 21.045], [1.003, 10.422, 19.425], [6.29, 3.198, 15.639], [4.101, 5.148, 15.963], [7.418, 8.62, 21.04], [9.556, 5.93, 16.228], [10.144, 8.622, 21.233], [1.118, 6.879, 19.454], [2.172, 5.123, 21.052], [8.676, 8.621, 22.622], [3.425, 1.613, 22.63], [2.215, 1.429, 18.797], [8.738, 6.997, 19.732], [7.419, 5.128, 21.035], [5.008, 6.737, 17.639], [4.576, 10.363, 23.055], [6.193, 10.472, 19.374], [9.822, 10.371, 23.047], [8.672, 1.621, 22.618], [7.416, 1.621, 21.033], [6.363, 1.638, 17.274], [3.026, 7.188, 17.631], [10.145, 1.624, 21.234], [4.89, 1.614, 21.233], [3.329, 9.956, 18.492], [9.224, 7.424, 10.589], [4.895, 5.117, 21.242], [3.425, 8.613, 22.63], [1.068, 5.504, 17.07], [6.166, 5.248, 15.053], [8.673, 5.12, 22.622], [5.251, 3.484, 17.763], [6.007, 10.367, 21.522], [1.939, 1.198, 16.846], [4.759, 9.851, 15.686], [8.352, 7.058, 17.355], [2.169, 1.626, 21.045], [4.893, 8.614, 21.239], [3.974, 4.878, 18.57], [7.383, 6.872, 23.001], [9.066, 2.247, 17.838], [0.764, 6.871, 21.53], [6.012, 6.867, 21.527], [3.428, 5.114, 22.635], [2.021, 5.176, 18.88], [9.594, 3.642, 15.907], [3.006, 7.947, 14.943], [5.769, 8.535, 17.831], [9.251, 3.424, 17.239], [1.336, 3.312, 19.207], [6.861, 2.014, 16.014], [9.059, 3.78, 11.627], [10.237, 9.012, 16.13], [7.813, 1.236, 15.426], [6.377, 5.25, 17.232], [10.017, 7.883, 15.334], [9.601, 10.185, 15.719], [0.626, 2.287, 15.924], [0.86, 5.662, 14.57], [0.56, 8.833, 17.166], [6.091, 6.727, 19.39], [7.48, 7.675, 12.251], [7.889, 7.329, 11.007], [10.263, 4.318, 11.303], [7.708, 10.061, 17.154], [8.355, 10.635, 16.126], [8.754, 7.925, 13.738]]}, "run_times": ["melt and quench of 2 cells with the learned potential PET-MAD, 64 runs (163 atoms): 2,008 to 6,392 s each on 4 vCPUs (AMD EPYC, Intel Xeon).", "r²SCAN relaxation, 120 runs (163 atoms): 135 to 1,587 s each on 16 vCPUs (AMD EPYC, Intel Xeon).", "HSE06 single point, 3 runs (163 atoms): 745 to 1,022 s each on 16 vCPUs (Intel Xeon)."]}